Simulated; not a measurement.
{"film": "amorphous In–Ga–Zn oxide (In:Ga:Zn = 5:1:6)", "defect": "two H in an oxygen vacancy", "method": "Plane-wave PAW DFT in VASP 6.6.1, with the potentials In_d, Ga_d_GW, Zn, O and H, at 450 eV, in a periodic amorphous cell of about 72 metal atoms, made self-consistent at the one k-point (¼, ¼, ¼). Each run begins with a rough one in PBEsol, which in a charged cell gives a BRMIX warning, as it starts from neutral atoms. Every run is a single point at a structure that r²SCAN relaxed in our DFT code, in a cell that a learned potential had quenched. A defect's structure is a minimum from a search about one site. It needn't be the lowest there, nor its charge the stable one. The cell has one defect for about 100 O, and a uniform background cancels any charge. Its O are matched to the perfect film's by the least movement, which also names any vacant site, and a distance from the defect is from the nearest of that site and its H. r²SCAN and LAK are meta-GGAs, and HSE06 is a screened hybrid. A quadrupole coupling, as NMR sees it, is C_Q = eQV_zz/h, where V_zz is the largest principal value in size of the electric field gradient at the nucleus, with the atoms at rest and no spin. η is that tensor's asymmetry, from 0 to 1, and near 1 the sign of C_Q means little. Q is 2.85783 for ²H, −25.58 for ¹⁷O, 772 for ¹¹⁵In, 107 for ⁷¹Ga and 122 for ⁶⁷Zn, in mb (Pyykkö, Mol. Phys. 116, 1328, 2018), the last good to 8%. The cores are frozen, so their polarisation is left out. The atoms described are any H, any hydroxyl's O, the nearest metal to any H on metal and, where electrons are trapped, the nearby metal or pair of metals whose spheres gain most s electrons in r²SCAN. Beside an H, those must also match the metals that hold the electrons in our DFT code. If that leaves no O or no metal, the most changed one is added, which is that within 4 Å whose 1s level the defect moves most, up or down. In, Ga and Zn count as bonded to O within 2.65, 2.35 and 2.5 Å, and to H within 2.45, 2.2 and 2.25, and H to O within 1.3.", "film's_making": "The film is modelled by 7 cubic, periodic and stoichiometric cells of 162 atoms, with no surface and no hydrogen of their own. A learned potential cooled each from a melt, at 10 K/ps from 1,900 to 700 K, at no pressure. 1 more of this film's cells was dropped for beginning to crystallise. r²SCAN relaxed the cells to zero pressure, though a cube keeps a shear stress of about 1 GPa, and aged them: it put a vacancy (neutral, and +2) or a proton at each O, or a hydride beside each metal atom, relaxed, undid that and relaxed again, and kept any form that was over 0.04 eV lower with no O–O or metal–metal bond. A wider search can still find lower ones. A sputtered or ALD film isn't made so, and its structure may differ.", "known_errors": "Against PySCF's r²SCAN with all electrons in 11 small molecules, the gradients at In, Ga and Zn were on average 10 to 12% too small with the usual potentials, and 2 to 4% with semicore ones, which free the next s and p shells. With either they were about 4% too small at O, and 3% too large at H. In four cells of amorphous InGaZnO₄, semicore potentials raised In's by 10%, Ga's by 9% and Zn's by 4%. No value here is corrected for that. In five defects' cells with the usual potentials, a cutoff of 600 eV or four k-points moved an element's in r²SCAN by under 1% on average. No larger cell was tried, and no second code has repeated a film.", "lab_check": "Against seven measured couplings of Zn, Ga and O in crystalline oxides and hydroxides, r²SCAN's median miss was 20%, which misses our bar of 15%, LAK's 20% and HSE06's 18%. r²SCAN's were 20 to 26% too small at three Ga, 43% at the one Zn, and up to 17% too large at three O. With semicore potentials, which we tried afterwards, its median miss was 18%. We found none at In or H, or in a film.", "series": "Quadrupole couplings: pairs of H in oxygen vacancies in amorphous In–Ga–Zn oxide (In:Ga:Zn = 5:1:6)", "cell": {"name": "cell 2, site 145", "atoms_with_no_defect": "In30 Ga6 Zn36 O90", "side_Å": 12.76, "film's_density_g/cm³": 6.14}, "charge": "+2", "hydrogen_is": "one H on metal and a hydroxyl", "metals_about_the_vacant_site_in_the_perfect_film": "In3", "atoms_within_4_Å_of_the_defect_or_described_below,_by_their_numbers_in_this_cell,_xyz_in_Å": "the vacant site: 0.53 -0.03 -0.23; H 161: 0.00 0.00 0.00; H 162: -3.29 1.06 -1.96; O 107: -4.29 1.03 -2.07; O 118: -1.68 0.93 -2.15; In 3: 0.40 0.67 1.69; In 2: -1.28 -1.11 -1.23; O 141: 0.44 -1.38 -2.30; In 10: -4.62 -0.96 -1.39; In 23: -0.16 2.14 -1.42; Ga 32: -1.72 1.41 -3.97; In 12: -4.89 2.81 -0.91; O 102: 0.12 2.60 0.57; O 78: -2.97 -0.73 0.01; O 156: -3.34 2.53 0.43; O 115: -0.90 -2.69 0.23; O 103: 1.76 1.57 -2.25; O 79: 2.46 1.13 1.54; In 8: 2.43 -0.67 -2.39; In 18: -4.94 1.89 -4.30; O 122: -1.63 0.63 2.48; O 119: 0.56 -1.40 2.66; O 130: -3.01 -2.00 -2.39; O 146: -2.94 2.40 -4.81; Zn 44: -3.12 0.79 1.20; O 99: -5.31 3.51 -2.95; In 21: 0.95 -3.03 1.19; Zn 39: 3.70 -0.28 0.99; O 125: -1.76 -0.28 -4.73; O 97: -4.79 -0.20 -4.86; O 149: 4.06 -0.30 -0.97; In 11: -3.42 -1.67 -4.39; O 85: 2.94 -2.28 1.60; Zn 41: -2.73 -2.51 0.93; In 17: 2.08 3.23 1.42; O 135: -0.17 2.39 -4.03", "nuclei": [{"nucleus": "²H of atom 161", "is": "an H on metal", "neighbours_(and_how_many_O_each_metal_has)": "In at 1.87 Å (5 O), In at 2.09 Å (5 O); nearest O at 2.67 and 2.72 Å", "C_Q_MHz": {"r²SCAN": 0.052, "LAK": 0.055, "HSE06": 0.054}, "η": {"r²SCAN": 0.15, "LAK": 0.15, "HSE06": 0.15}}, {"nucleus": "²H of atom 162", "is": "a hydroxyl's H", "neighbours_(and_how_many_O_each_metal_has)": "nearest O at 1.006 and 1.63 Å; its O has In at 2.13 Å (5 O), In at 2.21 Å (5 O), In at 2.47 Å (6 O)", "C_Q_MHz": {"r²SCAN": 0.18, "LAK": 0.177, "HSE06": 0.18}, "η": {"r²SCAN": 0.06, "LAK": 0.06, "HSE06": 0.06}}, {"nucleus": "¹⁷O of atom 107", "is": "a hydroxyl's O", "neighbours_(and_how_many_O_each_metal_has)": "In at 2.13 Å (5 O), In at 2.21 Å (5 O), In at 2.47 Å (6 O); H at 1.006 Å", "from_the_defect_Å": 1.01, "in_the_perfect_film": "In at 2.03 Å (5 O), In at 2.08 Å (5 O), In at 2.23 Å (6 O)", "moved_from_there_Å": 0.34, "in_the_perfect_film_in_r²SCAN": {"C_Q_MHz": 5.39, "η": 0.45}, "C_Q_MHz": {"r²SCAN": -3.79, "LAK": -4.12, "HSE06": -3.77}, "η": {"r²SCAN": 0.93, "LAK": 0.8, "HSE06": 1.0}}, {"nucleus": "¹¹⁵In of atom 3", "is": "the nearest metal to an H on metal", "neighbours": "O at 2.11, 2.18, 2.24, 2.25 and 2.29 Å; H at 1.87 Å; nearest metal In at 3.07 Å", "from_the_defect_Å": 1.87, "in_the_perfect_film": "O at 2.14, 2.14, 2.21, 2.21, 2.23 and 2.30 Å; nearest metal In at 3.08 Å", "moved_from_there_Å": 0.18, "in_the_perfect_film_in_r²SCAN": {"C_Q_MHz": 95, "η": 0.88}, "C_Q_MHz": {"r²SCAN": 182, "LAK": 179, "HSE06": 190}, "η": {"r²SCAN": 0.4, "LAK": 0.39, "HSE06": 0.43}}], "other_atoms_within_4_Å": {"columns": "the atom (and its neighbours), its distance from the defect in Å, C_Q in MHz in the perfect film in r²SCAN, the same here in r²SCAN, LAK and HSE06, and η here in r²SCAN", "rows": ["O 118 (In2Ga) 1.63 4.65 3.74 3.46 3.97 0.50", "In 2 (5 O and 1 H, was 6 O) 2.09 221 -299 -298 -318 0.68", "O 141 (In2Zn) 2.47 4.10 -5.03 -4.73 -5.33 0.85", "In 10 (5 O) 2.49 -247 209 207 220 0.82", "In 23 (5 O) 2.57 210 -199 -197 -208 0.59", "Ga 32 (4 O) 2.57 -23.0 21.5 21.4 22.1 0.67", "In 12 (5 O) 2.59 222 154 152 163 0.96", "O 102 (In4) 2.67 1.82 2.60 2.36 2.82 0.41", "O 78 (In2Zn2) 2.68 -1.31 -1.13 -1.03 -1.20 0.80", "O 156 (InZn2) 2.81 -3.19 -3.10 -2.93 -3.31 0.92", "O 115 (In2Zn2) 2.84 -1.47 -1.75 -1.57 -1.94 0.45", "O 103 (In2GaZn) 2.85 2.86 -2.83 -2.69 -2.99 0.72", "O 79 (In2Zn) 2.87 4.72 4.89 4.46 5.21 0.57", "In 8 (6 O, was 5 O) 2.94 -217 -196 -194 -209 0.34", "In 18 (6 O) 2.97 -101 133 132 138 0.56", "O 122 (In2GaZn) 3.03 -1.28 -1.27 -1.30 -1.28 0.77", "O 119 (In4) 3.06 1.36 -1.57 -1.42 -1.75 0.51", "O 130 (In4) 3.10 -1.30 1.40 1.34 1.45 0.87", "O 146 (In2Ga) 3.17 4.53 4.63 4.27 4.88 0.69", "Zn 44 (4 O) 3.18 -12.2 -10.2 -10.2 -10.7 0.36", "O 99 (In2GaZn) 3.32 -2.07 1.92 1.70 2.11 0.83", "In 21 (5 O) 3.34 -147 -121 -119 -129 0.69", "Zn 39 (4 O) 3.40 26.2 23.5 24.0 23.9 0.36", "O 125 (InGaZn2) 3.44 1.77 2.43 2.26 2.54 0.61", "O 97 (In3) 3.49 -2.98 3.65 3.34 3.90 0.89", "O 149 (InZn3) 3.62 1.40 1.50 1.47 1.54 0.73", "In 11 (5 O) 3.66 -248 -225 -223 -237 0.74", "O 85 (In3Zn) 3.77 -1.68 1.96 1.82 -2.08 0.96", "Zn 41 (4 O) 3.82 17.2 16.5 16.9 17.2 0.88", "In 17 (5 O) 3.97 173 158 156 169 0.54", "O 135 (InGa2Zn, was Ga2Zn) 3.98 4.90 4.45 4.11 4.56 0.16"]}, "run_times": ["r²SCAN ground state, with core levels and field gradients, in VASP, 2 runs (162 to 163 atoms): 599 to 839 s each on 16 vCPUs (AMD EPYC).", "LAK ground state, with core levels and field gradients, in VASP (163 atoms): 765 s on 16 vCPUs (AMD EPYC).", "HSE06 ground state, with core levels and field gradients, in VASP (163 atoms): 3,391 s on 16 vCPUs (AMD EPYC)."]}